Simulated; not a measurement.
{"material": "amorphous Ta₅₂Al₂₈Ti₂₀ oxide", "family": "amorphous high-κ oxides", "design": {"base": "Ta", "second": "Ti", "second_percent": 20, "third": "Al", "third_percent": 28, "fourth": null, "fourth_percent": 0, "nitrogen": 0}, "nominal_atomic_percent": {"Al": 8.97, "O": 67.95, "Ta": 16.67, "Ti": 6.41}, "method": "The learned potential PET-MAD-S 1.6 cooled 6 melts of about 102 atoms (starting temperature 3800 to 4500 K) at 84 to 99 K/ps, with its pressure corrected to DFT's, to 45% of their starting temperature, and then to 300 K in a few ps. r²SCAN+rVV10 then relaxed each glass's atoms and volume at 0 K. Springs kept the hot anions from pairing. So fast a quench leaves more disorder than a real glass has, and the composition may really crystallise or unmix. VASP then calculated the cells in r²SCAN+rVV10 at one k-point, without spin. A cell counts as relaxed if no force is over 0.15 eV/Å. A learned potential proposes how the ions follow a strain or a field, and directions in which it slides are pinned. That can leave one cell's modulus a fifth too high. The moduli are Voigt's averages, an upper bound. Neighbours are counted within 1.32 times the cation's usual distance to its three nearest anions, and their means are over the cations. The mean bond length averages each kind of bond's median. The formation energy is from the elements' crystals and molecules, whose runs had their own cutoff and k-meshes, with no correction. The electrons' responses are plain r²SCAN's. The spectrum is of independent electrons on a finer mesh, with the empty bands raised by HSE06's shift. Tauc's line is fitted where α is 30,000 to 200,000 per cm, and no gap is given where it ends well below the cells' lowest transitions. The index is at 633 nm, from ε∞ in a finite field, with that spectrum's dispersion.", "check_against_measurements": {"summary": "Against measurements on dense films and bulk glasses of oxides and oxynitrides, this method's mean error, and its root-mean-square error in a change, were: density 1% low and 5% (45 cases); Young's modulus 18% low and 21% (29 cases); index 1% high and 3% (34 cases); dielectric constant κ 3% low and 37% (76 cases); Tauc gap 13% low and 23% (31 cases, and 1 with no value). Over amorphous materials of all sorts, they were 1% high and 2% for 50 bond lengths, and 1% high and 13% for 53 coordination numbers. No formation energy or thermal conductivity was compared.", "properties": {"density": {"bar": "met", "least_change_taken_as_resolved": "12%"}, "Young's modulus": {"bar": "missed, with an error in a change of 21% (23% among films), against a bar of 11% and 64% for predicting no change", "least_change_taken_as_resolved": "26%"}, "refractive index": {"bar": "missed, with an error in a change of 4.1% among films, against a bar of 3.5% and 19% for predicting no change", "least_change_taken_as_resolved": "7%"}, "dielectric constant κ": {"bar": "missed, with an error in a change of 37% (45% among films), against a bar of 15% and 90% for predicting no change", "least_change_taken_as_resolved": "57%"}, "Tauc gap": {"bar": "missed, with an error in a change of 23%, against a bar of 9% and 39% for predicting no change", "least_change_taken_as_resolved": "26%"}, "mean bond length": {"bar": "missed, with an error in a change of 2.7% among films, against a bar of 2% and 22% for predicting no change", "least_change_taken_as_resolved": "4%"}, "mean coordination number": {"bar": "missed, with an error in a change of 13% (15% among films), against a bar of 10% and 69% for predicting no change", "least_change_taken_as_resolved": "17%"}}}, "density_g_per_cm3": {"mean": 6.012, "standard_error": 0.09, "cells": 6}, "youngs_modulus_gpa": {"mean": 96.336, "standard_error": 6.579, "cells": 6}, "refractive_index": {"mean": 2.046, "standard_error": 0.015, "cells": 4}, "static_dielectric_constant": {"mean": 15.843, "standard_error": 0.761, "cells": 4}, "tauc_gap_ev": {"mean": 4.382, "standard_error": 0.046, "cells": 4}, "mean_coordination": {"mean": 5.246, "standard_error": 0.061, "cells": 6}, "mean_bond_length_angstrom": {"mean": 1.912, "standard_error": 0.006, "cells": 6}, "formation_energy_ev_per_atom": {"mean": -3.106, "standard_error": 0.003, "cells": 6}, "reuss_lower_bound_on_youngs_modulus_gpa": 80.604, "neighbours": {"Al": {"O": {"number": 4.556, "median_distance_angstrom": 1.798}}, "O": {"Al": {"number": 0.594, "median_distance_angstrom": 1.798}, "Ta": {"number": 1.389, "median_distance_angstrom": 1.964}, "Ti": {"number": 0.488, "median_distance_angstrom": 1.906}}, "Ta": {"O": {"number": 5.637, "median_distance_angstrom": 1.964}}, "Ti": {"O": {"number": 5.179, "median_distance_angstrom": 1.906}}}, "spectrum": {"note": "Near and below the gap it includes the defect states that so fast a quench leaves.", "photon_energy_ev": [3.4, 3.9, 4.4, 4.9, 5.4, 5.9, 6.4, 6.9, 7.4], "epsilon_2": [0.0, 0.0, 0.034, 0.464, 1.498, 2.954, 4.059, 4.723, 4.88]}, "notes_on_the_results": {"remarks": ["HSE06's highest filled and lowest empty levels at Γ, which may be a defect's, lie 4.37, 4.28, 4.70, 4.22 eV apart in the cells. It puts the six levels on each side of the gap 1.21 eV further apart, on average, than r²SCAN does.", "Tauc's line is fitted to the cells' mean r²SCAN spectrum of independent electrons, raised by that much, where α is 30,000 to 200,000 cm⁻¹. α first reaches 10,000 cm⁻¹ at 4.60 eV and 100,000 cm⁻¹ at 5.25 eV.", "The cells' own indices are 2.063, 2.040, 2.007, 2.073, and those cells' mean density is 6.061 g/cm³."]}, "run_times": ["melt and quench on the learned potential PET-MAD-S 1.6 (with VASP's single points, to correct its pressure), 6 runs (100 to 103 atoms): 3,232 to 6,723 s each on 4 vCPUs (AMD EPYC, Intel Xeon).", "r²SCAN+rVV10 relaxation in VASP, 6 runs (100 to 103 atoms): 343 to 2,572 s each on 16 vCPUs (AMD EPYC, Intel Xeon).", "r²SCAN response to a field in VASP, 4 runs (100 to 103 atoms): 913 to 1,736 s each on 16 vCPUs (AMD EPYC, Intel Xeon).", "r²SCAN+rVV10 force constants in VASP, 4 runs (100 to 103 atoms): 535 to 821 s each on 16 vCPUs (AMD EPYC).", "r²SCAN+rVV10 elastic constants in VASP, 6 runs (100 to 103 atoms): 516 to 1,811 s each on 16 vCPUs (AMD EPYC, Intel Xeon).", "HSE06 levels in VASP, 4 runs (100 to 103 atoms): 161 to 293 s each on 16 vCPUs (AMD EPYC, Intel Xeon).", "r²SCAN optical spectrum in VASP, 4 runs (100 to 103 atoms): 418 to 976 s each on 16 vCPUs (AMD EPYC, Intel Xeon)."]}